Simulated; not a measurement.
{"formula": "Sc2Ti3Zn2", "space_group": "R3m", "property": "electric field gradients and quadrupole couplings", "method": {"name": "r²SCAN", "program": "dft", "known_error": "In our tests on 74 crystals, none a known magnet or with a U, 83 quadrupole couplings lay typically 10% from the measured ones, but small ones can be far off, and in four salts with nearly degenerate d orbitals Fe's Mössbauer splittings were mostly 1.6 to 3 times too large."}, "notes": ["The gradients are for atoms at rest. Vzz is the tensor's principal value of largest size. A coupling is the size of eQVzz/h, for the isotope's tabulated quadrupole moment Q (Stone, IAEA, INDC(NDS)-0833, 2021). A site's number counts its element's sites in the structure's order.", "The gradients are those of the magnetic state, whose order, uneven filling of the orbitals or slight distortion can give a site a gradient or an asymmetry that the structure's symmetry forbids. Where it makes a site's atoms differ, the largest is given. An NQR line leaves out the hyperfine field of that order, which would split it."], "caution": "The crystal's structure or ground state is in some doubt; see the notes after the results.", "structure": {"cell": {"a": 4.611, "c": 20.491}, "sites": [["Sc", "3a", 0, 0, 0], ["Sc", "3a", 0, 0, 0.4344], ["Ti", "3a", 0, 0, 0.1698], ["Ti", "3a", 0, 0, 0.5744], ["Ti", "3a", 0, 0, 0.8465], ["Zn", "3a", 0, 0, 0.2954], ["Zn", "3a", 0, 0, 0.7129]], "relaxed_in": "r²SCAN", "starting_structure": "a calculated one from the Open Quantum Materials Database"}, "values": {"sites": {"Sc1": {"Vzz_1e21_V_per_m2": 0.92, "asymmetry": 0.0, "Vzz_axis": "along c", "isotope": "45Sc", "quadrupole_coupling_size_MHz": 4.92, "highest_NQR_line_MHz": 1.05}, "Sc2": {"Vzz_1e21_V_per_m2": -1.27, "asymmetry": 0.0, "Vzz_axis": "along c (along its bonds to Ti and Zn)", "isotope": "45Sc", "quadrupole_coupling_size_MHz": 6.77, "highest_NQR_line_MHz": 1.45}, "Ti1": {"Vzz_1e21_V_per_m2": -1.15, "asymmetry": 0.0, "isotope": "49Ti", "quadrupole_coupling_size_MHz": 6.85, "highest_NQR_line_MHz": 1.47}, "Ti2": {"Vzz_1e21_V_per_m2": -0.45, "asymmetry": 0.0, "isotope": "49Ti", "quadrupole_coupling_size_MHz": 2.69, "highest_NQR_line_MHz": 0.576}, "Ti3": {"Vzz_1e21_V_per_m2": -1.02, "asymmetry": 0.0, "isotope": "49Ti", "quadrupole_coupling_size_MHz": 6.06, "highest_NQR_line_MHz": 1.3}, "Zn1": {"Vzz_1e21_V_per_m2": -1.21, "asymmetry": 0.0, "isotope": "67Zn", "quadrupole_coupling_size_MHz": 3.56, "highest_NQR_line_MHz": 1.07}, "Zn2": {"Vzz_1e21_V_per_m2": -2.55, "asymmetry": 0.0, "isotope": "67Zn", "quadrupole_coupling_size_MHz": 7.52, "highest_NQR_line_MHz": 2.26}}}, "ground_state": {"method": "r²SCAN", "program": "dft", "energy_above_hull_meV_per_atom": 78, "magnetic_order": "ferrimagnetic", "kind_of_order_is_decided_in_this_method": false}, "notes_on_the_results": {"notes": ["At Ti1, Ti2, Ti3, Zn1 and Zn2, a coarser mesh of k-points may change the gradient by up to a quarter, or by 0.04 × 10²¹ V/m² where it is small.", "The remaining notes are on the crystal's structure and ground state.", "DFT often gives a metal weak moments that the real one lacks, so this one's may not be real."]}, "run_times": {"this_property": ["r²SCAN single point with electric field gradients, 2 runs (7 atoms, spin-polarised): 50 s (1,568 k-points) and 2.0 min (4,000 k-points) on 16 vCPUs (AMD EPYC)."]}}